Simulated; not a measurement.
{"formula": "LaY3S6", "space_group": "P2_1/m", "property": "electronic permittivity and Born charges", "method": {"name": "HSE06 perturbation theory, with the ions held, on the structure from r²SCAN", "program": "dft", "known_error": "In our tests of HSE06 on 19 crystals without moments, the electronic permittivity was typically 2% from the measured one, and at worst 35% too low."}, "notes": ["The indices and the reflectance, at normal incidence, hold well below the gap and above the vibrations, and the polarisability is by Clausius and Mossotti's relation. A single permittivity is a mean over directions, and the single index and the reflectance follow from the mean electronic permittivity. The principal indices are listed lowest first, and the birefringence is their spread.", "Tensors have x along a and y in the plane of a and b, and a Born tensor is that of the atom at its site's listed position, with a row for each direction of the field. An element's sites are numbered in the structure's order.", "The structure's stability wasn't tested in HSE06.", "The remaining notes are on the crystal's structure and ground state.", "The gap in r²SCAN is typically 20 to 30% too narrow, by our tests."], "caution": "Some of these results are doubtful; see the notes after them.", "structure": {"cell": {"a": 11.122, "b": 4.021, "c": 11.392, "beta": 108.75}, "sites": [["La", "2e", 0.0506, 0.25, 0.1949], ["Y", "2e", 0.1614, 0.25, 0.5876], ["Y", "2e", 0.4439, 0.25, 0.333], ["Y", "2e", 0.6794, 0.25, 0.0016], ["S", "2e", 0.1196, 0.25, 0.9628], ["S", "2e", 0.3938, 0.25, 0.5571], ["S", "2e", 0.4776, 0.25, 0.1109], ["S", "2e", 0.7315, 0.25, 0.7709], ["S", "2e", 0.8031, 0.25, 0.2514], ["S", "2e", 0.9179, 0.25, 0.5925]], "relaxed_in": "r²SCAN", "starting_structure": "a calculated one from the Materials Project"}, "values": {"electronic_permittivity": 5.88, "refractive_index": 2.42, "principal_refractive_indices": [2.4, 2.432, 2.441], "birefringence": 0.041, "reflectance_below_the_gap": 0.173, "electronic_polarisability_Å3_per_formula_unit": 35.7, "electronic_permittivity_tensor": [[5.79, 0, -0.07], [0, 5.92, 0], [-0.07, 0, 5.93]], "born_charges_e": [{"site": "La", "mean": 3.99, "tensor": [[3.92, 0, -0.19], [0, 4.07, 0], [-0.35, 0, 3.98]]}, {"site": "Y1", "mean": 3.81, "tensor": [[3.78, 0, -0.25], [0, 4.19, 0], [-0.08, 0, 3.45]]}, {"site": "Y2", "mean": 3.85, "tensor": [[3.04, 0, 0.29], [0, 4.07, 0], [0.09, 0, 4.45]]}, {"site": "Y3", "mean": 3.71, "tensor": [[3.85, 0, 0.09], [0, 3.58, 0], [0.33, 0, 3.68]]}, {"site": "S1", "mean": -2.56, "tensor": [[-2.38, 0, -0.3], [0, -2.94, 0], [-0.3, 0, -2.37]]}, {"site": "S2", "mean": -2.62, "tensor": [[-3.1, 0, -0.02], [0, -2.33, 0], [0.01, 0, -2.44]]}, {"site": "S3", "mean": -2.45, "tensor": [[-2.55, 0, 0.42], [0, -2.28, 0], [0.25, 0, -2.52]]}, {"site": "S4", "mean": -2.6, "tensor": [[-2.76, 0, -0.4], [0, -2.98, 0], [-0.21, 0, -2.06]]}, {"site": "S5", "mean": -2.53, "tensor": [[-1.89, 0, 0.18], [0, -2.51, 0], [0.23, 0, -3.19]]}, {"site": "S6", "mean": -2.59, "tensor": [[-1.93, 0, 0.2], [0, -2.87, 0], [0.04, 0, -2.97]]}]}, "ground_state": {"method": "r²SCAN", "program": "dft", "energy_above_hull_meV_per_atom": 0, "magnetic_order": "none"}, "notes_on_the_results": {"notes": ["Where the gap without exact exchange is narrow or closed, as it is here, HSE06's electronic permittivity can be far off."]}, "run_times": {"this_property": ["HSE06 single point (20 atoms, 18 k-points): 28 s on 16 vCPUs (AMD EPYC).", "HSE06 DFPT permittivity and Born charges with their ground state (20 atoms, 18 k-points, further k-points of its own for the field's response): 1.9 min on 32 vCPUs (AMD EPYC).", "Together these used 68 vCPU-minutes."]}}